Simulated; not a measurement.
{"formula": "PuIr2Si2", "space_group": "P4/nmm", "property": "plasma frequency and Fermi velocity", "method": {"name": "r²SCAN", "program": "The DFT code and BoltzTraP2 26.3.1", "known_error": "In our tests on 28 metals, its plasma frequencies missed the measured ones by 13% in the median and were mostly too high, most of all in the magnets Fe and FeSn, at 1.7 and 2.6 times the measured."}, "notes": ["BoltzTraP2 interpolated the bands from 1241 irreducible k-points. The sums over the Fermi surface are at 300 K, without spin–orbit coupling, averaged over magnetic domains. The plasma frequency is Drude's, unscreened. All electrons are taken to have one mean free path λ, which isn't calculated. Correlations that make electrons heavier are left out.", "In reality an actinide's 5f bands are much changed by spin–orbit coupling and by correlation, which are left out, so these figures are only a rough guide wherever those bands reach the Fermi level.", "These are the figures of the magnetic order that is given, and can change much with that order.", "The remaining notes are on the crystal's structure and ground state.", "A real form can lie above another if it is made at high pressure or temperature. DFT can also misrank two forms, as r²SCAN puts rutile above anatase, and hcp Co above bcc.", "A partly filled 5f shell has several states in r²SCAN, and a calculation can end in one that is up to 0.1 eV per atom above the lowest, with another gap and another ranking of the magnetic orders. In our tests, r²SCAN's volumes for metals with moments on plutonium ran from 6% too small to 10% too large.", "The ground state's moments on plutonium are the spins alone, without the orbital moments that spin–orbit coupling brings. The real moments on plutonium, and their order, may be quite different, and in many such metals they vanish.", "DFT can miss strong correlation in the 5f bands of plutonium, so the real states at the Fermi level may be quite different.", "r²SCAN can give a metal moments that are too large, or that the real one lacks, and can choose the wrong order."], "caution": "The crystal's structure or ground state is in some doubt; see the notes after the results.", "structure": {"origin_choice": 2, "cell": {"a": 4.139, "c": 9.815}, "sites": [["Pu", "2c", 0.25, 0.25, 0.2558], ["Ir", "2a", 0.75, 0.25, 0], ["Ir", "2c", 0.25, 0.25, 0.627], ["Si", "2b", 0.75, 0.25, 0.5], ["Si", "2c", 0.25, 0.25, 0.8701]], "relaxed_in": "r²SCAN", "starting_structure": "a calculated one from the Materials Project"}, "values": {"plasma_frequency_eV": 2.45, "rms_fermi_velocity_1e5_m_per_s": 2.21, "resistivity_times_mean_free_path_1e-16_ohm_m2": 19.9, "lowest_plasma_frequency_eV": 1.71, "highest_plasma_frequency_eV": 2.74, "resistivity_times_mean_free_path_along_best_axis_1e-16_ohm_m2": 16.2, "resistivity_times_mean_free_path_along_worst_axis_1e-16_ohm_m2": 36.7}, "ground_state": {"method": "r²SCAN", "program": "dft", "energy_above_hull_meV_per_atom": 34, "magnetic_order": "antiferromagnetic"}, "notes_on_the_results": {"notes": ["The plasma frequency is 2.74 eV in the ab plane and 1.71 along c, with a root mean square of 2.45.", "The resistivity times λ is 16.2 × 10⁻¹⁶ Ω m² in the ab plane and 36.7 along c, with a harmonic mean of 19.9.", "The remaining notes are on the crystal's structure and ground state.", "The crystal lies 34 meV per atom above another structure of this formula, one built by analogy with a form of UIr₂Si₂, in space group I4/mmm.", "In its magnetic order, a distortion strains the crystal by up to 0.3% and shifts atoms by up to 0.02 Å, which is averaged out in the structure that is given."]}, "run_times": {"this_property": ["r²SCAN single point with band energies, 11 runs (20 atoms, 252 k-points, spin-polarised): from 93 s (bands at 70 k-points) to 3.1 min (bands at 320 k-points) on 16 vCPUs (AMD EPYC), summing to 26 min.", "BoltzTraP2, band interpolation and Boltzmann transport, 4 runs (20 atoms, 32 bands): from 5 s (70 irreducible k-points) to 13 s (1,241 irreducible k-points) on 4 vCPUs (AMD EPYC), summing to 28 s.", "Together these used 7.1 vCPU-hours."]}}